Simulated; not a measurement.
{"formula": "Ni2VSn", "space_group": "I4/mmm", "property": "relaxed structure and ground state", "method": {"name": "r²SCAN+D4", "program": "dft", "in_general": "The crystal is relaxed with density functional theory in a plane-wave PAW code, using r²SCAN+D4, with spin. That is r²SCAN, a meta-GGA functional, with the D4 correction for dispersion forces. DFT starts from a learned potential's guess (PET-MAD or PET-OMat) where that lies near the starting structure, and from the starting structure too where the guess goes far. A few collinear magnetic orders are tried wherever a moment survives, and the relaxation keeps the starting symmetry unless such an order lowers it. All this is at 0 K, for perfectly ordered crystals, without zero-point energy, spin–orbit coupling or a Hubbard U. D4 adds an attraction between pairs of atoms, whose strength goes by their elements, their numbers of neighbours and their estimated charges, and a term for triples. For many elements the pairs' strength can change abruptly with the number of neighbours, which put steps of up to 40 meV per atom in the energies of their measured crystals as we scaled the cells. Such steps turned up with Be, Na, Mg, K, Ca, Cr, Mn, Fe, Co, Ni, Rb, Sr, Tc, Ru, Pd, In, Sn, Cs, Ba, Eu, Re, Os, Tl and Pb, though seldom with some of them. Smaller ones, of up to about 7 meV per atom, also turned up with some of the other elements, most often Mo and W.", "caveats": ["Grey tin, the reference for Sn, really lies about 0.02 eV per atom below white tin, the metal (Mehl et al., arXiv:2010.07168), and r²SCAN makes that 0.13. So a metal's formation energy can be about 0.1 eV too high for each Sn atom, as our fit to measured intermetallics also finds, with a wide scatter. That changes its energy above competing phases only as far as elemental Sn is one of those competing phases.", "In our tests, without D4, r²SCAN made most magnetic metals' net moments too large, a few by over half. A weak moment can be several times too large, and even a large one may not be real."]}, "notes": ["Grey tin, the reference for Sn, really lies about 0.02 eV per atom below white tin, the metal (Mehl et al., arXiv:2010.07168), and r²SCAN makes that 0.13. So a metal's formation energy can be about 0.1 eV too high for each Sn atom, as our fit to measured intermetallics also finds, with a wide scatter. That changes its energy above competing phases only as far as elemental Sn is one of those competing phases.", "In our tests, without D4, r²SCAN made most magnetic metals' net moments too large, a few by over half. A weak moment can be several times too large, and even a large one may not be real.", "The dispersion term of r²SCAN+D4 can change abruptly with an atom's number of neighbours. As we scaled measured crystals' cells, this put steps of up to 12 meV per atom in the energies of some with Ni, and of up to 7 meV per atom in the energies of some with Sn. We didn't check this crystal or its elements' references for such a step. One could make its cell and energy wrong."], "caution": "Some of these results are doubtful; see the notes after them.", "structure": {"cell": {"a": 4.142, "c": 6.296}, "sites": [["Ni", "4d", 0, 0.5, 0.25], ["V", "2a", 0, 0, 0], ["Sn", "2b", 0, 0, 0.5]], "relaxed_in": "r²SCAN+D4", "starting_structure": "a measured one from the Crystallography Open Database", "before_relaxation": {"space_group": "Fm-3m", "cell": {"a": 6.035}, "sites": [["Ni", "8c", 0.25, 0.25, 0.25], ["V", "4a", 0, 0, 0], ["Sn", "4b", 0.5, 0.5, 0.5]]}}, "values": {"volume_Å3_per_atom": 13.5, "density_g_per_cm3": 8.82, "formation_energy_eV_per_atom": -0.15, "band_gap_eV": 0.0, "magnetic_order": "antiferromagnetic", "net_spin_moment_μB_per_formula_unit": 0.0, "largest_atomic_spin_moment_μB": 1.55}, "measured": ["Measured at an unlisted temperature, in space group Fm-3m: a = 6.035 Å (Dopovidi Akademii Nauk Ukrains'koi RSR, page 1606, 1963; COD 1522212). The relaxed volume is 1.7% smaller. The relaxed crystal is less symmetric than the measured one: its cell's shape differs by strains of up to 4.8%."], "notes_on_the_results": {"notes": ["Relaxed Ni₂VSn: space group I4/mmm, 4 atoms in the primitive cell, 13.50 Å³ per atom, 8.82 g/cm³", "The crystal began in space group Fm-3m with 4 atoms in the primitive cell, and lost some of that symmetry.", "Neighbours: Ni has 4 V at 2.60 Å, 4 Sn at 2.60 Å and 4 Ni at 2.93 Å. V has 8 Ni at 2.60 Å and 6 Sn (4 at 2.93 and 2 at 3.15 Å). Sn has 8 Ni at 2.60 Å and 6 V (4 at 2.93 and 2 at 3.15 Å).", "Formation energy: −0.150 eV per atom, from ferromagnetic fcc Ni (space group Fm-3m), bcc V (space group Im-3m) and grey Sn (space group Fd-3m).", "Magnetism: antiferromagnetic, with no net moment. Spins are parallel out to 4.14 Å, and opposed in all of the V–V pairs at 4.30 Å and in none at 5.86 Å. The spins form alternating (001) layers, 3.1 Å apart. In the usual cubic axes of the undistorted crystal, they are (100) layers. The moments within atomic spheres, whose radii are about 0.4 of each atom's shortest bond and so grow with it, are V ±1.55 μB.", "This is the lowest state found from seven collinear starts. On the structure relaxed from parallel spins, rougher runs with fewer k-points give the states these energies in meV per V, by the share of V–V pairs that are opposed: half at 4.24 Å and 2/3 at 6.00 Å, −37; 7/12 at 4.24 Å and half at 6.00 Å, −29; half at 4.24 Å and all at 6.00 Å, −29; this order (2/3 at 4.24 Å and none at 6.00 Å), −28; parallel, 0. With each relaxed and with the full k-points, this state lies 52 meV per V below parallel spins. The order that is lowest in the list was relaxed too, and ended clearly higher. The list leaves out further states, from −15.5 up.", "By our own fit to the orders' energies, the couplings compete. So a non-collinear order, which this search leaves out, is likely to be lower.", "Band gap (r²SCAN+D4): none, so it is a metal. The density of states at the Fermi level, averaged over about 0.1 eV, is 0.69 per eV per atom."]}, "run_times": {"this_calculation": ["r²SCAN+D4 single point, 10 runs: from 3 s (4 atoms, 9×9×9 k-mesh, light settings) to 32 s (16 atoms, 216 k-points, spin-polarised, light settings) on 4 vCPUs (AMD EPYC), summing to 95 s.", "r²SCAN+D4 single point, 2 runs (16 atoms, spin-polarised, light settings): 11 s (216 k-points) and 44 s (256 k-points) on 16 vCPUs.", "r²SCAN+D4 relaxation (4 atoms, 9×9×9 k-mesh, spin-polarised, 4 steps): 7 s on 4 vCPUs (AMD EPYC).", "r²SCAN+D4 relaxation, 4 runs (spin-polarised): from 9 s (4 atoms, 16×16×16 k-mesh, 4 steps) to 44 s (16 atoms, 200 k-points, 9 steps) on 16 vCPUs, summing to 79 s.", "r²SCAN+D4 single point with band energies (8 atoms, 810 k-points, bands at 193 k-points, spin-polarised): 13 s on 16 vCPUs (Intel Xeon).", "Together these used 46 vCPU-minutes."]}}